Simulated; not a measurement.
{"film": "amorphous InGaZnO₄ (cooled at 3 K/ps)", "defect": "one added H", "method": "Plane-wave PAW DFT in VASP 6.6.1, with the potentials In_d, Ga_d_GW, Zn, O and H, at 450 eV, in a periodic amorphous cell of about 72 metal atoms, made self-consistent at the one k-point (¼, ¼, ¼). Each run begins with a rough one in PBEsol, which in a charged cell gives a BRMIX warning, as it starts from neutral atoms. Every run is a single point at a structure that r²SCAN relaxed in our DFT code, in a cell that a learned potential had quenched. A defect's structure is a minimum from a search about one site. It needn't be the lowest there, nor its charge the stable one. The cell has one defect for about 100 O, and a uniform background cancels any charge. Its O are matched to the perfect film's by the least movement, which also names any vacant site, and a distance from the defect is from the nearest of that site and its H. r²SCAN and LAK are meta-GGAs, and HSE06 is a screened hybrid. A quadrupole coupling, as NMR sees it, is C_Q = eQV_zz/h, where V_zz is the largest principal value in size of the electric field gradient at the nucleus, with the atoms at rest and no spin. η is that tensor's asymmetry, from 0 to 1, and near 1 the sign of C_Q means little. Q is 2.85783 for ²H, −25.58 for ¹⁷O, 772 for ¹¹⁵In, 107 for ⁷¹Ga and 122 for ⁶⁷Zn, in mb (Pyykkö, Mol. Phys. 116, 1328, 2018), the last good to 8%. The cores are frozen, so their polarisation is left out. The atoms described are any H, any hydroxyl's O, the nearest metal to any H on metal and, where electrons are trapped, the nearby metal or pair of metals whose spheres gain most s electrons in r²SCAN. Beside an H, those must also match the metals that hold the electrons in our DFT code. If that leaves no O or no metal, the most changed one is added, which is that within 4 Å whose 1s level the defect moves most, up or down. In, Ga and Zn count as bonded to O within 2.65, 2.35 and 2.5 Å, and to H within 2.45, 2.2 and 2.25, and H to O within 1.3.", "film's_making": "The film is modelled by 8 cubic, periodic and stoichiometric cells of 168 atoms, with no surface and no hydrogen of their own. A learned potential cooled each from a melt, at 3 K/ps from 1,900 to 700 K, at no pressure. r²SCAN relaxed the cells to zero pressure, though a cube keeps a shear stress of about 1 GPa, and aged them: it put a vacancy (neutral, and +2) or a proton at each O, or a hydride beside each metal atom, relaxed, undid that and relaxed again, and kept any form that was over 0.04 eV lower with no O–O or metal–metal bond. A wider search can still find lower ones. A sputtered or ALD film isn't made so, and its structure may differ.", "known_errors": "Against PySCF's r²SCAN with all electrons in 11 small molecules, the gradients at In, Ga and Zn were on average 10 to 12% too small with the usual potentials, and 2 to 4% with semicore ones, which free the next s and p shells. With either they were about 4% too small at O, and 3% too large at H. In four cells of amorphous InGaZnO₄, semicore potentials raised In's by 10%, Ga's by 9% and Zn's by 4%. No value here is corrected for that. In five defects' cells with the usual potentials, a cutoff of 600 eV or four k-points moved an element's in r²SCAN by under 1% on average. No larger cell was tried, and no second code has repeated a film.", "lab_check": "Against seven measured couplings of Zn, Ga and O in crystalline oxides and hydroxides, r²SCAN's median miss was 20%, which misses our bar of 15%, LAK's 20% and HSE06's 18%. r²SCAN's were 20 to 26% too small at three Ga, 43% at the one Zn, and up to 17% too large at three O. With semicore potentials, which we tried afterwards, its median miss was 18%. We found none at In or H, or in a film.", "series": "Quadrupole couplings: added H atoms in amorphous InGaZnO₄ (cooled at 3 K/ps)", "cell": {"name": "cell 7, site 105", "atoms_with_no_defect": "In24 Ga24 Zn24 O96", "side_Å": 12.9, "film's_density_g/cm³": 5.88}, "charge": "−1", "hydrogen_is": "a hydroxyl", "atoms_within_4_Å_of_the_defect_or_described_below,_by_their_numbers_in_this_cell,_xyz_in_Å": "H 168: 0.00 0.00 0.00; O 165: 0.53 0.31 0.78; O 113: -0.94 0.00 -1.43; Ga 29: -0.19 2.15 0.73; Ga 38: -0.18 -1.68 -1.85; O 73: 1.32 -1.96 -0.91; In 11: 0.36 -1.33 2.29; O 110: -2.00 1.87 0.43; In 7: 2.75 -0.76 0.03; Ga 42: -2.62 0.74 -0.88; O 140: 0.53 2.72 -0.88; In 15: -0.20 1.79 -2.61; O 139: -1.70 -0.90 2.55; O 105: -0.14 -3.06 1.19; O 95: 2.35 -1.99 1.74; O 166: -3.74 -0.25 0.15; Ga 40: -3.21 -1.17 1.62; O 143: 3.57 0.82 -1.05; O 81: 0.31 3.24 2.04; O 87: -1.36 -3.18 -1.98; In 21: 2.85 1.49 2.57", "about_this_form": ["In r²SCAN this form's highest filled level lies over the conduction edge or within 0.3 eV of it, so in a larger cell the band may take its electrons.", "Its H is bonded as at charge +1, and metals nearby trap the two further electrons. Except in Ga-rich films with no In, such forms nearly always lie over their site's form at +1 in HSE06, even with the Fermi level at the conduction edge.", "The film doesn't go back once this defect is undone, so its changes include a lasting rearrangement."], "nuclei": [{"nucleus": "²H of atom 168", "is": "a hydroxyl's H", "neighbours_(and_how_many_O_each_metal_has)": "nearest O at 0.993 and 1.71 Å; its O has Ga at 1.97 Å (4 O), In at 2.23 Å (5 O), In at 2.58 Å (6 O)", "C_Q_MHz": {"r²SCAN": 0.214, "LAK": 0.213, "HSE06": 0.216}, "η": {"r²SCAN": 0.08, "LAK": 0.09, "HSE06": 0.08}}, {"nucleus": "¹⁷O of atom 165", "is": "a hydroxyl's O", "neighbours_(and_how_many_O_each_metal_has)": "Ga at 1.97 Å (4 O), In at 2.23 Å (5 O), In at 2.58 Å (6 O); H at 0.993 Å", "from_the_defect_Å": 0.99, "in_the_perfect_film": "Ga at 1.95 Å (4 O), In at 2.16 Å (5 O), In at 2.25 Å (5 O), In at 2.34 Å (6 O)", "moved_from_there_Å": 0.81, "in_the_perfect_film_in_r²SCAN": {"C_Q_MHz": -2.72, "η": 0.1}, "C_Q_MHz": {"r²SCAN": 4.54, "LAK": 4.5, "HSE06": 4.67}, "η": {"r²SCAN": 0.68, "LAK": 0.83, "HSE06": 0.63}}, {"nucleus": "¹¹⁵In of atom 21", "is": "a metal with a share of the trapped electrons", "neighbours": "O at 2.14, 2.22 and 2.39 Å; nearest metal Ga at 3.22 Å", "from_the_defect_Å": 4.11, "in_the_perfect_film": "O at 2.01, 2.09, 2.17, 2.25 and 2.35 Å; nearest metal Zn at 3.06 Å", "moved_from_there_Å": 1.31, "s_electrons_gained_in_r²SCAN": 0.32, "in_the_perfect_film_in_r²SCAN": {"C_Q_MHz": -321, "η": 0.52}, "C_Q_MHz": {"r²SCAN": 253, "LAK": 256, "HSE06": 263}, "η": {"r²SCAN": 0.9, "LAK": 0.98, "HSE06": 0.96}}], "other_atoms_within_4_Å": {"columns": "the atom (and its neighbours), its distance from the defect in Å, C_Q in MHz in the perfect film in r²SCAN, the same here in r²SCAN, LAK and HSE06, and η here in r²SCAN", "rows": ["O 113 (InGa2) 1.71 5.74 4.90 4.69 5.07 0.75", "Ga 29 (4 O) 2.28 -13.1 -21.0 -21.2 -22.3 0.74", "Ga 38 (4 O) 2.51 -16.4 -16.8 -16.8 -17.4 0.35", "O 73 (In2Ga) 2.53 4.84 5.02 4.72 5.21 0.62", "In 11 (5 O) 2.67 150 141 141 149 0.54", "O 110 (InGa2) 2.77 6.28 5.73 5.38 5.92 0.45", "In 7 (6 O) 2.85 -225 212 210 224 0.99", "Ga 42 (4 O) 2.86 23.9 21.7 21.7 22.4 0.37", "O 140 (InGa2) 2.91 5.92 5.88 5.42 6.13 0.24", "In 15 (5 O) 3.17 293 333 329 350 0.66", "O 139 (InGaZn) 3.20 5.62 4.67 4.28 4.87 0.86", "O 105 (In2Ga) 3.29 5.17 4.73 4.35 4.99 0.41", "O 95 (In4, was In4Zn) 3.54 0.75 -1.33 -1.32 -1.34 0.57", "O 166 (Ga2Zn) 3.75 4.59 4.75 4.44 4.92 0.47", "Ga 40 (4 O) 3.78 20.3 22.6 22.7 23.6 0.58", "O 143 (InGa2) 3.81 5.87 5.79 5.39 6.02 0.17", "O 81 (GaZn2, was InGaZn2) 3.84 -2.84 5.18 4.96 5.53 0.85", "O 87 (Ga2Zn2) 3.98 3.31 3.41 3.22 3.53 0.24"]}, "run_times": ["r²SCAN ground state, with core levels and field gradients, in VASP, 2 runs (168 to 169 atoms): 466 to 1,044 s each on 16 vCPUs (AMD EPYC, Intel Xeon).", "LAK ground state, with core levels and field gradients, in VASP (169 atoms): 666 s on 16 vCPUs (AMD EPYC).", "HSE06 ground state, with core levels and field gradients, in VASP (169 atoms): 2,487 s on 16 vCPUs (AMD EPYC)."]}